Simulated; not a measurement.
{"formula": "NdSe2", "space_group": "P2_1/c", "property": "electric field gradients and quadrupole couplings", "method": {"name": "r²SCAN+rVV10", "program": "our DFT code", "known_error": "In our tests on 74 crystals, 83 quadrupole couplings of various elements lay typically 10% from the measured ones, and within 25% four times in five, though small ones can be far off."}, "notes": ["The gradients are for atoms at rest. Vzz is the tensor's principal value of largest size. A site's number counts its element's sites in the structure's order.", "The remaining notes are on the crystal's structure and ground state.", "Nd is calculated as trivalent, with its 4f electrons held in the core, so their moment and levels are left out. Its PAW file is pslibrary's, regenerated with an added f projector that was set by agreement with VASP."], "caution": "The crystal's structure or ground state is in some doubt; see the notes after the results.", "values": {"sites": {"Nd": {"Vzz_1e21_V_per_m2": null}, "Se1": {"Vzz_1e21_V_per_m2": -6.97, "asymmetry": 0.47, "Vzz_axis": "along a (towards a neighbouring Nd)"}, "Se2": {"Vzz_1e21_V_per_m2": 42.7, "asymmetry": 0.07, "Vzz_axis": "towards a neighbouring Se"}}}, "structure": {"cell": {"a": 8.479, "b": 4.178, "c": 8.383, "beta": 90.11}, "sites": [["Nd", "4e", 0.2255, 0.2216, 0.3733], ["Se", "4e", 0.1318, 0.7434, 0.1252], ["Se", "4e", 0.498, 0.6826, 0.3822]], "relaxed_in": "r²SCAN+rVV10", "starting_structure": "a calculated one from the Materials Project"}, "ground_state": {"method": "r²SCAN+rVV10", "program": "our DFT code", "energy_above_hull_meV_per_atom": 0, "magnetic_order_without_4f_moments": "none"}, "notes_on_the_results": {"notes": ["In 10²¹ V/m², Vzz comes out as −5.11 (asymmetry 0.56) at Nd. That isn't given as a value, since the 4f electrons are frozen as a round shell, which leaves out their own gradient.", "By Löwdin's projections, Se1's p orbital along the axis of Vzz holds 1.62 electrons, and the two across it 1.56 each on average; Se2's p orbital along the axis of Vzz holds 1.13 electrons, and the two across it 1.60 each on average. These counts move charge from anions to cations, so they compare only between sites with like neighbours, and to about 0.03 electron. In our tests such counts followed large changes of a gradient, but not always those of about 10%.", "The remaining notes are on the crystal's structure and ground state.", "Learned potentials relaxed some other structures of this formula and put them higher, and DFT didn't calculate them, so one may still be lower.", "In r²SCAN+rVV10, a gap as narrow as this crystal's is often half the real one, or less."]}, "run_times": {"this_property": ["Our DFT code, r²SCAN+rVV10 single point with electric field gradients (12 atoms, 150 k-points): 11 s on 16 vCPUs (AMD EPYC).", "Our DFT code, r²SCAN+rVV10 single point (12 atoms, 150 k-points): 21 s on 16 vCPUs (AMD EPYC).", "Together these used 8.5 vCPU-minutes."]}}